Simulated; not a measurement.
{"subject": "A step of wet etching: the Si–Si bond of SiH₃–SiH₃, attacked in water by water, with no further water molecules", "context": "The cluster is a free molecule that stands for one site of silicon, with no lattice to hold it. The etchant is met in rinses and every aqueous bath. Clusters and etchants are crossed systematically, so this needn't be a workable etch, and one step's rate isn't a film's etch rate.", "cluster_smiles": "[SiH3:1][SiH3:2]", "etchant_smiles": "[OH2:3]", "numbered_atoms": "1 is the centre, 2 leaves it, and 3 or an atom like it attacks. Protons on N, O, S and halogens are free to move, so the names are of the starting forms.", "total_charge": 0, "method": {"search": "A learned potential (OrbMol-v2), with a correction for the solvent that we fitted to DFT, searched at random for the complexes, intermediates and saddles, with protons passing directly or by way of the other molecules. It kept only paths on which the named etchant breaks the named bond, though a water may bind the centre too, and which leave the cluster's other bonds whole. So an attack by another of the molecules, on another bond or on a capping group may be faster. Most of that search ran on a quicker network that we taught to copy the potential, which then refined the lowest. All structures are closed shells, so no path by way of radicals, or of the solid's own electrons and holes, was searched.", "structures_and_vibrations": "B3LYP-D4 in PySCF, in a C-PCM continuum of water with SMD's radii (but at least 2 Å for metals), then converged the lowest candidates, followed each saddle downhill to both its ends by relaxations in short steps, and gave the vibrations, by differences of its forces. Its basis is def2-SVP on H to F, and def2-TZVP on heavier atoms without the main groups' f functions, with diffuse functions on N, chalcogens and halogens. Every structure, vibration and energy here is from DFT or beyond. ", "energies": "Final energies are single points by PySCF, in the def2-TZVPD basis with density fitting, in SMD's continuum of water at 25 °C, with SMD18's radii for Br and I and at least 2 Å for each metal. Elements past Kr have def2's scalar-relativistic core potentials, and there is no other relativity, no spin–orbit coupling and no counterpoise correction. The second continuum is C-PCM, with 1.2 times the van der Waals radii (1.32 Å for H, and at least 2.4 Å for metals) and no surface tensions. The values in a vacuum are on the same structures. There most ions with two or more negative charges don't bind their last electrons, which only the basis holds in. CCSD(T) is a composite estimate of its basis limit in a vacuum, with ωB97M-V's solvation energy added: Hartree–Fock in quadruple zeta, MP2's correlation extrapolated from triple and quadruple zeta (both by PySCF), and Psi4's DLPNO-CCSD(T) less its local MP2 in triple zeta, with its normal cut-offs, but for a tight one on pairs and looser ones on triples. The bases are jun-cc-pV(n+d)Z for H, B to F and Al to Cl, cc-pwCVnZ for the d block, and aug-cc-pwCVnZ less its highest diffuse shell for the heavier p block, with core potentials from Cu on. The d block's outer cores and the heavier p block's d shells are correlated, and other cores are frozen. On 14 small reactions of ours, the local approximation was 0.014 eV (0.6% of their mean size) from canonical CCSD(T) on average, and at most 0.04 eV (3%), and bound every complex a little too weakly.", "charges_and_bond_orders": "Charges, Wiberg's bond orders (both in intrinsic atomic orbitals) and frontier levels are ωB97M-V's in SMD. Atoms are numbered by their lines in that point's own structure, and angles are in degrees.", "free_energies": "A free energy adds to each method's energy the zero-point and thermal terms of a rigid rotor and harmonic oscillator, with Grimme's free-rotor entropy for soft modes, at 1 mol/L. Each state is the lowest arrangement that was found for it, with no symmetry number or entropy of conformers, so values are for one bond. Changes of conformer and of hydrogen bonds, the moves of protons away from an intermediate's centre or within the reactants' and products' complexes, and a metal's uptake of water are all taken to be fast.", "barriers_and_rates": "The barrier is the largest rise in free energy along the path, from the separate reactants, their complex, or any intermediate that is reached before that rise's top. B3LYP-D4, with estimated thermal terms, judges which minima off the path are so reached. But where such a minimum seemed deep enough to raise the barrier, and its way in lay within about 30 kJ/mol of that top, ωB97M-V at 25 °C settles it for all methods. Every method's barrier is along the path that is lowest by ωB97M-V, which needn't be its own lowest. Rates are Eyring's, with no tunnelling or recrossing. The continuum is that of pure water at 25 °C at every temperature, which is a rough stand-in for a hot or concentrated bath, and its own entropy is counted in the energy. Bringing molecules together costs a gas's entropy here, so a barrier from the separate reactants probably grows too fast with temperature, by roughly 15 kJ/mol in 100 K, and these rates give no reliable activation energy."}, "known_errors": "These calculations missed their check against measurements, in every method. On 31 measured rates of molecules in water, ωB97M-V's barriers are 13 kJ/mol (17%) off on average, which is over a hundredfold in rate. It orders 49 of 53 clearly different pairs of molecules' rates rightly, but its differences are about as far off as the measured ones are large. Against 19 etch rates of Si, Ge and their compounds, each taken as one site's barrier, it's 27 kJ/mol (30%) off, and orders only 16 of 21 clear pairs rightly, so it doesn't predict selectivities. Its 22 activation energies are 30 kJ/mol (51%) too low on average. No molecule tested an oxidation, fluoride's attack on Si, or any bond of Si or Ge but Si–O, and nothing tested HfO₂, ZrO₂, a low-k film or any III–V compound but AlN. For Si–Si and Si–H bonds, ωB97M-V's barriers are 4 kJ/mol (5%) off on average against five etch rates of silicon, in baths with no oxidant. In our own tests, three new searches in place of the one, with an earlier and less thorough way of following them up, moved 102 barriers by 4 kJ/mol (6%) on average, 13 of them by over 10, and by at most 26. Converging and vibrating the structures again in a triple-zeta basis on every atom moved 21 smaller cases' barriers by 1.2 kJ/mol (1.4%) on average, and by at most 4. The forces leave out the grid's response. Adding it, on a finer grid, moved 34 structures' free energies by 0.3 kJ/mol on average (0.4% of a typical barrier), and by at most 3.", "separate_reactants": {"about": "The zero of every level is the cluster alone at 1 mol/L, and the etchant together with its waters at 55.3 mol/L, each in the continuum.", "cluster": {"centre": "Si1", "centre's_charge": 0.39, "centre's_neighbours": [{"atoms": "Si1–Si2", "group": "SiH₃, which leaves", "length_ang": 2.348, "bond_order": 1.01, "charge": 0.39}, {"atoms": "Si1–H3", "group": "H", "length_ang": 1.487, "bond_order": 0.96, "charge": -0.13, "angle_from_the_leaving_atom": 110}, {"atoms": "Si1–H4", "group": "H", "length_ang": 1.487, "bond_order": 0.96, "charge": -0.13, "angle_from_the_leaving_atom": 110}, {"atoms": "Si1–H5", "group": "H", "length_ang": 1.487, "bond_order": 0.96, "charge": -0.13, "angle_from_the_leaving_atom": 110}], "highest_filled_eV": -10.248, "lowest_empty_eV": 1.155}, "etchant_with_its_waters": {"molecules": "H₂O", "highest_filled_eV": -11.678}}, "mechanism": "direct: no adduct of the new group was found to lie on the path", "lowest_path_found": [{"point": "the reactants' complex", "molecules": "Si₂H₆ + H₂O", "free_energy_at_25_C_kJ_per_mol": {"ωB97M-V": 10.6, "PBE0-D3(BJ)": 9.6, "r²SCAN-D4": 10.3, "LC-ωPBE-D3(BJ)": 10.4, "CCSD(T)": 11.0, "ωB97M-V in C-PCM": 13.2}, "energy_without_thermal_terms_by_ωB97M-V_kJ_per_mol": -6.4, "centre": "Si1", "centre's_charge": 0.39, "centre's_neighbours": [{"atoms": "Si1–Si2", "group": "SiH₃, which leaves", "length_ang": 2.347, "bond_order": 1.01, "charge": 0.39}, {"atoms": "Si1–H4", "group": "H", "length_ang": 1.487, "bond_order": 0.96, "charge": -0.13, "angle_from_the_leaving_atom": 110}, {"atoms": "Si1–H5", "group": "H", "length_ang": 1.486, "bond_order": 0.96, "charge": -0.13, "angle_from_the_leaving_atom": 111}, {"atoms": "Si1–H6", "group": "H", "length_ang": 1.487, "bond_order": 0.96, "charge": -0.13, "angle_from_the_leaving_atom": 110}], "imaginary_modes_counted_as_real_per_cm": ["108i"]}, {"point": "saddle 1", "what": "Between the two ends of its descents, Si1–O3 forms, Si1–Si2 breaks and H10 moves from O3 to Si2.", "unstable_mode_per_cm": "309i", "that_mode_mostly_changes": ["Si2–H10"], "free_energy_at_25_C_kJ_per_mol": {"ωB97M-V": 174.1, "PBE0-D3(BJ)": 174.6, "r²SCAN-D4": 173.5, "LC-ωPBE-D3(BJ)": 191.1, "CCSD(T)": 186.3, "ωB97M-V in C-PCM": 177.0}, "energy_without_thermal_terms_by_ωB97M-V_kJ_per_mol": 149.2, "centre": "Si1", "centre's_charge": 0.85, "centre's_neighbours": [{"atoms": "Si1–Si2", "group": "SiH₃, which leaves", "length_ang": 2.988, "bond_order": 0.37, "charge": -0.11}, {"atoms": "Si1–O3", "group": "OH₂", "length_ang": 1.804, "bond_order": 0.49, "charge": -0.68, "hydrogen_bonds_accepted": 0, "angle_from_the_leaving_atom": 76}, {"atoms": "Si1–H4", "group": "H", "length_ang": 1.491, "bond_order": 0.87, "charge": -0.18, "angle_from_the_leaving_atom": 168}, {"atoms": "Si1–H5", "group": "H", "length_ang": 1.474, "bond_order": 0.92, "charge": -0.14, "angle_from_the_leaving_atom": 79}, {"atoms": "Si1–H6", "group": "H", "length_ang": 1.473, "bond_order": 0.93, "charge": -0.14, "angle_from_the_leaving_atom": 80}], "other_changing_bonds": [{"atoms": "Si2–H10", "length_ang": 2.354, "bond_order": 0.12}], "other_imaginary_modes_counted_as_real_per_cm": ["45i"]}, {"point": "the products' complex", "molecules": "SiH₄O + SiH₄", "free_energy_at_25_C_kJ_per_mol": {"ωB97M-V": -59.1, "PBE0-D3(BJ)": -38.5, "r²SCAN-D4": -50.8, "LC-ωPBE-D3(BJ)": -46.0, "CCSD(T)": -52.9, "ωB97M-V in C-PCM": -62.8}, "energy_without_thermal_terms_by_ωB97M-V_kJ_per_mol": -77.2, "centre": "Si1", "centre's_charge": 1.04, "centre's_neighbours": [{"atoms": "Si1–Si2", "group": "SiH₄, which leaves", "length_ang": 4.052, "bond_order": 0, "charge": 0.57}, {"atoms": "Si1–O3", "group": "OH", "length_ang": 1.661, "bond_order": 0.75, "charge": -0.91, "hydrogen_bonds_accepted": 0}, {"atoms": "Si1–H4", "group": "H", "length_ang": 1.479, "bond_order": 0.93, "charge": -0.17}, {"atoms": "Si1–H5", "group": "H", "length_ang": 1.484, "bond_order": 0.91, "charge": -0.19}, {"atoms": "Si1–H6", "group": "H", "length_ang": 1.485, "bond_order": 0.91, "charge": -0.18}]}], "barrier": {"at_25_C_kJ_per_mol": {"ωB97M-V": 174.1, "PBE0-D3(BJ)": 174.6, "r²SCAN-D4": 173.5, "LC-ωPBE-D3(BJ)": 191.1, "CCSD(T)": 186.3, "ωB97M-V in C-PCM": 177.0}, "range_over_the_methods_kJ_per_mol": 17.6, "that_range_as_percent_of_ωB97M-V's_barrier": 10, "by_ωB97M-V_it_runs": "from the separate reactants to saddle 1", "its_parts_by_ωB97M-V_kJ_per_mol": {"energy_in_a_vacuum": 177.9, "the_continuum": -28.7, "zero_point_energy": 3.0, "thermal_enthalpy": -2.3, "minus_T_times_entropy": 24.1}, "the_same_rise_by_the_structures'_B3LYP-D4_kJ_per_mol": 189.7}, "rates": [{"celsius": 25, "barrier_by_ωB97M-V_kJ_per_mol": 174.1, "log10_of_the_rate_per_second_in_pure_water": {"ωB97M-V": -17.7, "PBE0-D3(BJ)": -17.8, "r²SCAN-D4": -17.6, "LC-ωPBE-D3(BJ)": -20.7, "CCSD(T)": -19.8, "ωB97M-V in C-PCM": -18.2}}, {"celsius": 80, "barrier_by_ωB97M-V_kJ_per_mol": 178.7, "log10_of_the_rate_per_second_in_pure_water": {"ωB97M-V": -13.6, "PBE0-D3(BJ)": -13.6, "r²SCAN-D4": -13.5, "LC-ωPBE-D3(BJ)": -16.1, "CCSD(T)": -15.4, "ωB97M-V in C-PCM": -14.0}}, {"celsius": 160, "barrier_by_ωB97M-V_kJ_per_mol": 185.3, "log10_of_the_rate_per_second_in_pure_water": {"ωB97M-V": -9.4, "PBE0-D3(BJ)": -9.5, "r²SCAN-D4": -9.3, "LC-ωPBE-D3(BJ)": -11.5, "CCSD(T)": -10.9, "ωB97M-V in C-PCM": -9.8}}], "net_reaction": {"about": "That bond's reaction with the neutral reagent, between separate molecules in the continuum with no explicit water, each at 1 mol/L but for water, which is pure. Against eight measured equilibria, ωB97M-V's net reactions are 28 kJ/mol (109%) too favourable for the four in which HF replaces a borate's OH, and 6 (47%) off on average for the rest.", "smiles": "O + [SiH3][SiH3] >> O[SiH3] + [SiH4]", "free_energy_at_25_C_kJ_per_mol": {"ωB97M-V": -83.8, "PBE0-D3(BJ)": -62.8, "r²SCAN-D4": -75.6, "LC-ωPBE-D3(BJ)": -70.0, "CCSD(T)": -78.4, "ωB97M-V in C-PCM": -87.9}, "energy_without_thermal_terms_by_ωB97M-V_kJ_per_mol": -70.2}, "starts_in_the_search": 18137, "doubts": ["Some of these results are doubtful; see the notes after them."], "series": ["Si–SiH₃, with H or SiH₃ on the centre, in which what changes is the number of SiH₃ groups on the centre", "Si–SiH₃, with H or OH on the centre, in which what changes is the number of OH groups on the centre", "Si–SiH₃, with H or F on the centre, in which what changes is the number of F groups on the centre", "MH₃–M′H₃, in which what changes is the elements M and M′", "Si–SiH₃, with H or NH₂ on the centre, in which what changes is the number of NH₂ groups on the centre", "SiH₃–SiH₃ with each etchant"], "structures_ang": {"the separate cluster": ["Si 0.959 0.636 -0.232", "Si -0.959 -0.636 0.233", "H 0.786 1.385 -1.506", "H 1.211 1.614 0.860", "H 2.148 -0.247 -0.360", "H -1.225 -1.594 -0.873", "H -0.777 -1.407 1.492", "H -2.143 0.249 0.387"], "the reactants' complex": ["Si 0.466 -0.279 1.340", "Si 1.345 -0.182 -0.834", "O -2.732 0.376 -0.622", "H 1.565 -0.421 2.332", "H -0.449 -1.442 1.481", "H -0.290 0.963 1.650", "H 0.248 -0.037 -1.828", "H 2.105 -1.422 -1.145", "H 2.262 0.981 -0.971", "H -2.450 1.124 -0.074", "H -2.069 0.340 -1.328"], "saddle 1": ["Si 1.072 0.335 -0.799", "Si -1.468 -0.782 0.310", "O 1.128 0.784 0.947", "H 2.371 1.015 -1.063", "H 0.065 1.012 -1.636", "H 1.280 -1.101 -1.051", "H -1.762 -1.342 -1.063", "H -2.764 -0.056 0.599", "H -1.635 -2.022 1.162", "H 0.217 0.527 1.305", "H 1.497 1.629 1.289"], "the products' complex": ["Si 1.941 -0.012 0.308", "Si -2.005 -0.300 -0.561", "O 0.721 0.620 1.241", "H 1.965 -1.457 0.621", "H 1.677 0.199 -1.136", "H 3.248 0.604 0.652", "H -0.949 -1.333 -0.687", "H -1.490 1.006 -1.036", "H -3.169 -0.695 -1.396", "H 0.500 1.559 1.142", "H -2.438 -0.191 0.853"]}, "notes_on_the_results": {"doubts": ["For the reactants' complex: a further imaginary mode of 108i cm⁻¹ remained, though it was pushed along that mode and relaxed again."]}, "run_times": ["search by a learned potential (OrbMol-v2) plus a model of solvation (11 atoms): 833 s on 16 vCPUs (AMD EPYC).", "convergence of saddles, with the descents to their ends, by B3LYP-D4 in C-PCM water, in PySCF (11 atoms): 166 s on 4 vCPUs (Intel Xeon).", "relaxation of the lowest candidates by B3LYP-D4 in C-PCM water, in PySCF, 7 runs (3 to 11 atoms): 15 to 146 s each on 4 vCPUs (AMD EPYC, Intel Xeon).", "vibrations by B3LYP-D4 in C-PCM water, in PySCF, 7 runs (3 to 11 atoms): 7 to 141 s each on 4 vCPUs (AMD EPYC, Intel Xeon).", "search by a learned potential (OrbMol-v2) plus a model of solvation, 4 runs (3 to 8 atoms): 10 to 21 s each on 4 vCPUs (AMD EPYC).", "def2-TZVPD single points in PySCF, in four functionals in SMD water, and in ωB97M-V also in C-PCM and a vacuum, 7 runs (3 to 11 atoms): 18 to 83 s each on 4 vCPUs (AMD EPYC)."]}